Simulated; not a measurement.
{"property": "XPS core-level shifts at a defect", "host": "germanium", "formula": "Ge", "space_group": "Fd-3m", "defect": "Sn on a site of Ge next to an interstitial Li", "symbol": "Sn_Ge–Li_i(+1)", "charge": 1, "series": ["Core-level shifts of Li in germanium", "Core-level shifts of Sn in germanium", "Core-level shifts of the host's atoms around a guest on a site of Ge next to an interstitial Li in germanium"], "method": "Every value is calculated by DFT, and not measured, in the plane-wave PAW program VASP 6.6.1. The cell has 216 sites, on the measured lattice (at 298 K, doi:10.1107/S0021889875010965), with one mean-value k-point, a cutoff of 410 eV, a finer grid for the density than usual and the PAW files Ge_GW, Li_GW and Sn_d. The Ge that gets a hole has Ge_d_GW instead, whose d shell is in the valence, both with the hole and without, but not in the relaxation or the table of atoms. The start is the lowest state of this charge in an earlier search of many sites, shapes and spins, in r²SCAN and HSE06. Its relaxation is in the meta-GGA r²SCAN, as a closed shell. That state's bonds, charges and core levels are used to choose at most three atoms, within 5.5 Å of the defect. On that structure, r²SCAN, the screened hybrid HSE06 and the GGA PBEsol give each one's binding energy as the difference of two total energies (ΔSCF), without and with a whole core hole. Its electron leaves the cell, the valence electrons relax, and the atoms and the other core electrons are held. The hole has no spin, and there is no spin–orbit coupling. Such an energy holds a constant of the PAW file, so only its shift is given, from a reference in the same supercell. Our own code aligns each cell with the perfect one by its far atoms' core levels, and takes out the potential of a charged defect's images, as Kumagai and Oba's point charges (Phys. Rev. B 89, 195205) in the crystal's calculated static permittivity. Bader charges are from critic2, with the smooth valence density summed in the whole density's basins, so they can differ from all-electron ones. The warm-ups start from neutral atoms' density, which in a charged cell draws a harmless warning from VASP's mixer (BRMIX).", "definitions": "A positive shift is to a higher binding energy. It's that between two peaks of one sample, with one Fermi level, in the limit of few defects. A defect that moves the Fermi level also moves all the peaks together, which isn't counted. A charged defect's own potential is counted, with no screening by free carriers or by a nearby defect of the other sign. The initial-state part is from the Kohn–Sham core level in the ground state, and the screening part is the rest, which is negative where the electrons screen the hole better than at the reference. The final state is the one that an SCF with a closed shell reached, and there are no satellites, widths or intensities. Few atoms lie beside a dilute defect, so a shift doesn't show that its peak could be seen. A small v is a vacancy.", "lab_check": "This method missed its lab check, whose mark was a mean miss of 25%. On 36 shifts of a host's atom with one or two known bonds changed, r²SCAN's mean miss was 0.63 eV, or 56% of the measured shifts' mean size (59% in HSE06 and 52% in PBEsol). Of the 34 that were measured at 0.3 eV or more, it gave 33 the right sign and 1 almost no shift, but it gave the smaller shift of Si–H in silicon the wrong sign. All are lines of O, C, Si, Ge or As, so no metal's line was checked, and none was measured at a lone defect in a bulk crystal. They are of the same bond at a surface, at an interface or in a film, where its strain, screening and charge differ. Our shift was too large in 13 of the 14 where our defect was charged (mostly O–H), and too small in 15 of the 22 where it was neutral. On 6 shifts between two forms of a guest, mostly in heavily doped or implanted samples, r²SCAN's mean miss was 2.55 eV (89%), with every sign right. Most of that miss is from two shifts in SiO₂ between forms of opposite charge, which it made about 2.5 times too large.", "known_error": "In our tests in r²SCAN, a cell about twice as large moved 35 shifts at 16 charged defects by a mean 0.02 eV (1.5% of their mean size) and at most 0.08, and 12 shifts at 6 neutral ones by a mean 0.04 eV (6%) and at most 0.15, at a deep defect in silicon. A cutoff of 600 eV with harder PAW files for the light elements moved 20 shifts by a mean 0.01 eV (0.7%). Like atoms' core levels in the perfect cells differ by up to 0.04 eV, and mostly by under 0.01, so a shift of under 0.1 eV means little. Searching 61 defects again, with three times the random moves, found a lower state at 7 of their 183 stable charges (4%).", "notes": ["With one k-point, atoms that should be alike beside a deep defect in silicon can differ in their places and shifts, and the most shifted of them is the one given. This host's narrow gap probably gives it the same error."], "lines": [{"line": "Li 1s", "atom": "Li1", "which": "the defect's own Li", "neighbours_in_r²SCAN": "9 Ge at 2.53 to 2.88 Å and 1 Sn at 2.89 Å", "Bader_charge_in_r²SCAN_e": 0.84, "against": "the line of Li_i(+1) in the same crystal", "shift_eV": {"r²SCAN": -0.01, "HSE06": -0.01, "PBEsol": -0.01}, "agreement_between_methods": "The three methods agree that it's within 0.1 eV of zero. They span 0.00 eV.", "parts_in_r²SCAN_eV": {"initial_state": 0.0, "screening": -0.01}, "alignment_and_images_included_in_r²SCAN_eV": 0.03, "reference_sites_in_r²SCAN": [{"neighbours": "10 Ge at 2.53 to 2.86 Å", "Bader_charge_e": 0.84}]}, {"line": "Sn 3d", "atom": "Sn2", "which": "the defect's own Sn", "neighbours_in_r²SCAN": "4 Ge at 2.57 to 2.63 Å and 1 Li at 2.89 Å", "Bader_charge_in_r²SCAN_e": 0.24, "against": "the line of Sn_Ge(0) in the same crystal", "shift_eV": {"r²SCAN": 0.29, "HSE06": 0.3, "PBEsol": 0.27}, "agreement_between_methods": "The three methods agree on the sign. They span 0.03 eV, or 10% of their mean size.", "parts_in_r²SCAN_eV": {"initial_state": 0.31, "screening": -0.02}, "alignment_and_images_included_in_r²SCAN_eV": 0.16, "reference_sites_in_r²SCAN": [{"neighbours": "4 Ge at 2.58 Å", "Bader_charge_e": 0.32}]}, {"line": "Ge 2p", "atom": "Ge5", "which": "the Ge whose bonds the defect changes most, or one of several such, which is on or near a site of its own, 2.6 Å from the nearest part of the defect", "neighbours_in_r²SCAN": "3 Ge at 2.43 to 2.47 Å, 1 Li at 2.56 Å and 1 Sn at 2.63 Å", "Bader_charge_in_r²SCAN_e": -0.23, "against": "the line of Ge in the perfect crystal", "shift_eV": {"r²SCAN": 0.24, "HSE06": 0.25, "PBEsol": 0.23}, "agreement_between_methods": "The three methods agree on the sign. They span 0.02 eV, or 8% of their mean size.", "parts_in_r²SCAN_eV": {"initial_state": 0.29, "screening": -0.05}, "alignment_and_images_included_in_r²SCAN_eV": 0.19, "reference_sites_in_r²SCAN": [{"neighbours": "4 Ge at 2.45 Å", "Bader_charge_e": 0.0}]}], "structure_in_r²SCAN": {"shape": "One Li lies between the sites, with 9 Ge at 2.53 to 2.88 Å and 1 Sn at 2.89 Å. One Sn lies on a 4-fold site of Ge, with 4 Ge at 2.57 to 2.63 Å and 1 Li at 2.89 Å. Those two atoms are 2.89 Å apart.", "largest_force_eV_per_Å": 0.02, "triplet_above_the_closed_shell_at_this_structure_and_k_point_eV": 0.68, "nearest_and_most_shifted_atoms": {"columns": "atom, x, y and z (Å from the defect's middle), Bader charge (e), and initial-state shift (eV; Ge 2p, Li 1s and Sn 3d) from its own site in the perfect crystal, or for one of the defect's own atoms from its reference. The initial-state shifts of Ge are rough here, with the d shell frozen, which has moved them by up to 0.6 eV, or more than their size", "rows": ["Li1 -0.001 -0.001 1.445 +0.84 +0.00", "Sn2 0.001 0.001 -1.445 +0.24 +0.31", "Ge3 -1.462 1.462 2.908 -0.14 +0.37", "Ge4 1.462 -1.462 2.908 -0.14 +0.37", "Ge5 -1.524 -1.524 0.060 -0.23 +0.24", "Ge6 1.525 1.525 0.055 -0.23 +0.23", "Ge7 1.504 -1.504 -2.896 -0.09 +0.06", "Ge8 -1.504 1.504 -2.896 -0.09 +0.06", "Ge9 0.001 0.000 4.297 -0.06 +0.32", "Ge10 -2.874 0.000 1.466 -0.06 +0.31", "Ge11 0.000 -2.874 1.466 -0.06 +0.31", "Ge12 2.875 0.003 1.464 -0.06 +0.31", "Ge13 0.003 2.875 1.464 -0.06 +0.31", "Ge14 2.859 0.000 -4.256 +0.01 +0.14", "Ge15 -2.857 0.005 -4.257 +0.01 +0.14", "Ge16 0.005 -2.857 -4.257 +0.01 +0.14", "Ge17 -2.870 2.872 4.310 +0.03 +0.27"]}, "references": {"Li_i(+1)": "One Li lies between the sites, with 10 Ge at 2.53 to 2.86 Å.", "Sn_Ge(0)": "One Sn lies on a 4-fold site of Ge, with 4 Ge at 2.58 Å."}, "primitive_cell_Å": ["0.0000 2.8289 -2.8289", "-2.8285 -2.8288 0.0000", "0.0000 2.8289 2.8289"], "supercell_matrix": [[3, 6, 3], [3, 0, 3], [3, 0, -3]], "nearest_image_Å": 17}, "run_times": ["r²SCAN relaxation in VASP, with core levels and a triplet's single point, 3 runs (216 to 217 atoms): 894 to 1,499 s each on 16 vCPUs (AMD EPYC, Intel Xeon).", "r²SCAN relaxation of the perfect cell in VASP, with core levels (216 atoms): 403 s on 16 vCPUs (AMD EPYC).", "r²SCAN single point in VASP, and its Bader charges in critic2, 4 runs (216 to 217 atoms): 751 to 897 s each on 16 vCPUs (AMD EPYC).", "r²SCAN single points without a core hole and with each, in VASP, from a semilocal warm-up, 5 runs (216 to 217 atoms): 798 to 1,395 s each on 16 vCPUs (AMD EPYC, Intel Xeon).", "HSE06 single point without a core hole, in VASP, from a semilocal warm-up, 6 runs (216 to 217 atoms): 1,335 to 2,306 s each on 16 vCPUs (AMD EPYC, Intel Xeon).", "HSE06 single point with a core hole, in VASP, from a semilocal warm-up, 6 runs (216 to 217 atoms): 1,292 to 2,545 s each on 16 vCPUs (AMD EPYC, Intel Xeon).", "PBEsol single points without a core hole and with each, in VASP, from a semilocal warm-up, 5 runs (216 to 217 atoms): 379 to 635 s each on 16 vCPUs (AMD EPYC, Intel Xeon).", "PBEsol single point without a core hole, in VASP, from a semilocal warm-up (216 atoms): 180 s on 16 vCPUs (AMD EPYC)."]}